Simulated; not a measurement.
{"formula": "CaNbVIr2", "space_group": "I-4m2", "property": "relaxed structure and formation energy", "method": {"name": "r²SCAN", "program": "dft", "known_error": "On magnetic metals in our tests, it missed measured formation enthalpies by 0.08 eV per atom and volumes by 2% on average. Its competing phases and elements may have used any of our builds. Put on one zero, their energies agreed within 0.13 meV per atom in nine of ten, but about one magnetic run in fifty ended in another state."}, "notes": ["A learned potential took the relaxation's first steps, and DFT finished it. No distortion of lower symmetry was looked for, except any that an order of spins or orbitals brings, so the crystal may be unstable against one.", "The hull is built from a list of measured and predicted phases of these elements, in the same method. Most of those were relaxed by a learned potential and then loosely by DFT, which in a few left the potential's cell as it was.", "In our tests the cohesive energies of 22 transition metals missed by 0.4 eV per atom on average, and a compound carries its elements' errors in proportion.", "The states at the Fermi level are averaged over about 0.1 eV.", "Our list of phases has no other structure of this formula, so none was compared."], "caution": "Some of these results are doubtful; see the notes after them.", "structure": {"cell": {"a": 4.341, "c": 10.304}, "sites": [["Ca", "2a", 0, 0, 0], ["Nb", "2c", 0, 0.5, 0.25], ["V", "2d", 0, 0.5, 0.75], ["Ir", "4e", 0, 0, 0.3743]], "relaxed_in": "r²SCAN", "before_relaxation": {"source": "a calculated one from the Alexandria database", "space_group": "I-4m2", "cell": {"a": 4.36, "c": 10.408}, "sites": [["Ca", "2a", 0, 0, 0], ["Nb", "2c", 0, 0.5, 0.25], ["V", "2d", 0, 0.5, 0.75], ["Ir", "4e", 0, 0, 0.3747]]}}, "values": {"formation_energy_eV_per_atom": -0.496, "energy_above_hull_meV_per_atom": 67, "cohesive_energy_eV_per_atom": 5.98, "band_gap_eV": 0.0, "states_at_fermi_level_per_eV_per_atom": 0.62, "unenhanced_sommerfeld_coefficient_mJ_per_K2_per_mol_of_atoms": 1.45, "density_g_per_cm3": 9.72, "volume_Å3_per_atom": 19.42, "magnetic_order": "ferromagnetic", "kind_of_order_is_decided_in_this_method": false, "net_moment_μB_per_formula_unit": 0.23, "dimensions_of_bonding": 3, "is_polar": false, "nearest_neighbours_Å": {"Nb–Ir": 2.52, "V–Ir": 2.52, "Ca–Ir": 3.33}, "neighbours": {"Ca": "8 Ir at 3.33 Å, 4 Nb at 3.37 Å and 4 V at 3.37 Å", "Nb": "4 Ir at 2.52 Å, 4 V at 3.07 Å and 4 Ca at 3.37 Å [distorted cuboctahedron]", "V": "4 Ir at 2.52 Å, 4 Nb at 3.07 Å and 4 Ca at 3.37 Å [distorted cuboctahedron]", "Ir": "2 Nb at 2.52 Å, 2 V at 2.52 Å, 1 Ir at 2.59 Å and 4 Ca at 3.33 Å"}, "lowest_mixture_of_other_formulas": [{"formula": "Ca2NbIr3", "space_group": "P6_3/mmc", "share_of_atoms": 0.6, "formation_energy_eV_per_atom": -0.58, "structure_is_by_analogy": true}, {"formula": "V3Ir", "space_group": "Pm-3n", "share_of_atoms": 0.267, "formation_energy_eV_per_atom": -0.563, "structure_is_from": "the Materials Project"}, {"formula": "Nb3Ir", "space_group": "Pm-3n", "share_of_atoms": 0.133, "formation_energy_eV_per_atom": -0.487, "structure_is_from": "the Materials Project"}], "energy_above_that_mixture_meV_per_atom": 67}, "notes_on_the_results": {"notes": ["The formation energy is relative to fcc Ca, bcc Nb, bcc V and fcc Ir.", "The magnetic order is undecided, since the lowest states are too close to rank with confidence. DFT often gives a metal weak moments that the real one lacks, so this one's may not be real.", "Its bands and formation energy have no values with spin–orbit coupling, since the further runs for that didn't find the crystal's magnetic state again. Those runs have no gap, with the coupling or without it."]}, "run_times": {"relaxation_and_ground_state": ["The learned potential PET-OMat, first guess at the structure, which DFT may not use (5 atoms): 7 s on 4 vCPUs (Intel Xeon).", "r²SCAN single point, 10 runs (5 atoms): from 9 s (400 k-points, light settings) to 40 s (864 k-points, spin-polarised) on 4 vCPUs, summing to 3.2 min.", "r²SCAN single point (10 atoms, 256 k-points, spin-polarised, light settings): 17 s on 16 vCPUs (AMD EPYC).", "r²SCAN relaxation (5 atoms, 400 k-points, spin-polarised, 4 steps): 21 s on 4 vCPUs (AMD EPYC).", "r²SCAN single point, 2 runs (10 atoms, spin-polarised, light settings): 1.9 min (196 k-points) and 2.5 min (216 k-points) on 4 vCPUs (AMD EPYC).", "r²SCAN single point with band energies (5 atoms, 864 k-points, bands at 199 k-points, spin-polarised): 12 s on 16 vCPUs (AMD EPYC).", "r²SCAN single point with density of states, 2 runs (5 atoms, 243 k-points, 1,944-point k-mesh for the density of states, spin-polarised): 28 to 35 s each on 4 vCPUs.", "r²SCAN+SOC single point with density of states (5 atoms, 243 k-points, 1,944-point k-mesh for the density of states): 45 s on 16 vCPUs (Intel Xeon).", "Together these used 56 vCPU-minutes."]}}